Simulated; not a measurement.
{"formula": "K2SiO2(OH)2·5H2O", "space_group": "P2_1", "property": "refractive index and optical absorption", "method": {"name": "r²SCAN+rVV10 by independent particles, moved to HSE06's gap, without excitons, local fields, phonons or spin–orbit coupling", "program": "dft", "known_error": "In our tests on 54 crystals with direct gaps over 1.2 eV, it missed the refractive index measured below the gap by 3% on average, while Abbe numbers were about a quarter too high, and absorption near the edge was often only half the measured."}, "notes": ["Local fields would lower the index and the absorption most for light polarised perpendicular to its layers. In our tests on four layered semiconductors, that index less the one within the layers was 0.2 to 0.6 too high, so a large birefringence may be half the real one, and a small one many times too small or of the wrong sign.", "The onsets share the error of HSE06's gap. In our tests on 19 crystals other than halides to which it gave over 6 eV, HSE06 missed the measured gap, mostly an edge of absorption, by 0.65 eV on average, and was usually too narrow.", "The remaining notes are on the crystal's structure and ground state.", "The gap in r²SCAN+rVV10 is typically 20 to 30% too narrow, by our tests."], "structure": {"cell": {"a": 6.567, "b": 5.892, "c": 11.804, "beta": 96.86}, "sites": [["K", "2a", 0.061, 0, 0.1393], ["K", "2a", 0.3988, 0.8875, 0.3973], ["H", "2a", 0.0754, 0.4928, 0.6175], ["H", "2a", 0.0748, 0.7383, 0.6731], ["H", "2a", 0.044, 0.5243, 0.2415], ["H", "2a", 0.122, 0.1994, 0.5129], ["H", "2a", 0.1893, 0.1371, 0.6449], ["H", "2a", 0.2622, 0.5316, 0.1894], ["H", "2a", 0.3129, 0.677, 0.0149], ["H", "2a", 0.3303, 0.2926, 1.0001], ["H", "2a", 0.4071, 0.8695, 0.6705], ["H", "2a", 0.4236, 0.4113, 0.852], ["H", "2a", 0.3635, 0.4078, 0.3421], ["H", "2a", 0.4733, 0.1477, 0.1627], ["Si", "2a", 0.3201, 0.9682, 0.8836], ["O", "2a", 0.014, 0.1238, 0.37], ["O", "2a", 0.1942, 0.2546, 0.5853], ["O", "2a", 0.205, 0.9414, 0.756], ["O", "2a", 0.2211, 0.7778, 0.9663], ["O", "2a", 0.1853, 0.5864, 0.2514], ["O", "2a", 0.2564, 0.2222, 0.9284], ["O", "2a", 0.434, 0.4353, 0.1029], ["O", "2a", 0.5105, 0.8435, 0.6181], ["O", "2a", 0.4759, -0.0105, 0.1883]], "relaxed_in": "r²SCAN+rVV10", "starting_structure": "a guess, made by putting other elements into another crystal's structure, and relaxing or resizing it with learned potentials"}, "values": {"refractive_index_at_long_wavelengths": 1.49, "electronic_permittivity": 2.21, "refractive_index_at_589_nm": 1.5, "refractive_index_at_589_nm_by_polarisation": {"at 40° from c": 1.49, "along b": 1.49, "at 47° from a": 1.5}, "birefringence_at_long_wavelengths": 0.01, "birefringence_at_589_nm": 0.01, "abbe_number": 80, "onset_of_direct_absorption_at_1_per_μm_eV": 7.16, "onset_above_band_gap_eV": 0.66, "onset_of_direct_absorption_at_10_per_μm_eV": 8.13, "direct_absorption_at_589_nm_per_μm": 0, "efficiency_of_an_ideal_solar_cell_0.5_μm_thick_by_direct_absorption_percent": 0.0}, "ground_state": {"method": "r²SCAN+rVV10", "program": "dft", "energy_above_hull_meV_per_atom": 0, "magnetic_order": "none"}, "notes_on_the_results": {"notes": ["Every transition is moved up by 1.23 eV, which makes the least direct gap 6.64 eV, as in HSE06. The band gap in HSE06 is 6.50 eV, and without phonons nothing is absorbed between the two.", "The transition across r²SCAN+rVV10's least direct gap, at Γ, is weak: its Kane energy 2|p|²/m is 0.02 eV, as a mean over polarisations. That is summed over the 2 transitions within about 0.03 eV of the lowest. The first transition at that point whose mean Kane energy is 1 eV or more lies 1.19 eV higher.", "Direct absorption that is under 1 per μm, but can still matter in a thick piece, begins at the least direct gap of 6.64 eV.", "Some polarisation reaches 1 per μm at 7.07 eV, and at 7.37 eV all of them do, a spread of 0.30 eV. The first polarisation lies at 28° from a and the last at 32° from a, 60° apart.", "Up to 14 eV, the mean ε₂, smoothed by 0.1 eV, has a peak of 1.7 at 12.0 eV."]}, "run_times": {"this_property": ["HSE06 single point with band energies (48 atoms, 12 k-points, bands at 6 k-points): 23 s on 16 vCPUs (AMD EPYC).", "r²SCAN+rVV10 single point with independent-particle optics (48 atoms, 40 k-points, 20-point k-mesh for the optics, 201 bands, k·p interpolation between the k-points): 54 s on 16 vCPUs (Intel Xeon).", "r²SCAN+rVV10 single point with independent-particle optics (48 atoms, 40 k-points, 1 k-point for the optics, 77 empty bands): 43 s on 16 vCPUs (Intel Xeon).", "Together these used 32 vCPU-minutes."]}}